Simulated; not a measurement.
{"formula": "Ba2V2F11", "space_group": "P3_2", "property": "relaxed structure and formation energy", "method": {"name": "r²SCAN+U (U = 1 eV on V)", "program": "dft", "known_error": "On oxides and halides with a U in our tests, it missed measured formation enthalpies by 0.03 eV per atom and volumes by 1% on average. Its competing phases and elements may have used any of our builds. Put on one zero, their energies agreed within 0.13 meV per atom in nine of ten, but about one magnetic run in fifty ended in another state."}, "notes": ["DFT took every step of the relaxation. No distortion of lower symmetry was looked for, except any that an order of spins or orbitals brings, so the crystal may be unstable against one.", "The hull is built from a list of measured and predicted phases of these elements, in the same method. Most of those were relaxed by a learned potential and then loosely by DFT, which in a few left the potential's cell as it was.", "The energies of the metals with a U, and of O₂, F₂ and Cl₂, each have a shift that is fitted to measured formation enthalpies.", "In our tests on fluorides of Cr and Co, the method favoured the metal's higher valence by about 0.2 eV per metal atom, which bears on the energy above the hull.", "A label such as Ba1 counts that element's sites, in the structure's order.", "The formation energy is relative to bcc Ba, V's fitted energy and F₂'s fitted energy.", "In our tests on five chlorides and bromides, the gap in r²SCAN with a U was up to 1.5 eV too narrow. We have tested no fluoride, whose gap may be several eV too narrow.", "r²SCAN+U can choose the wrong magnetic order, or give one to a crystal that really has none."], "caution": "Some of these results are doubtful; see the notes after them.", "values": {"formation_energy_eV_per_atom": -3.515, "energy_above_hull_meV_per_atom": 105, "band_gap_eV": 0.48, "gap_is_direct": true, "least_direct_gap_eV": 0.48, "density_g_per_cm3": 3.65, "volume_Å3_per_atom": 17.78, "magnetic_order": "ferromagnetic", "kind_of_order_is_decided_in_this_method": false, "net_moment_μB_per_formula_unit": 3.0, "dimensions_of_bonding": 3, "is_polar": true, "nearest_neighbours_Å": {"V–F": 1.76, "Ba–F": 2.52}, "neighbours": {"Ba1": "9 F at 2.52 to 2.99 Å [1 more F at 3.33 Å]", "Ba2": "9 F (8 at 2.52 to 3.16 and 1 at 3.59 Å) [4 more F at 4.03 to 4.14 Å]", "V1": "6 F at 1.76 to 2.05 Å [VF₆ octahedron, uneven bonds, angles 78 to 102°]", "V2": "6 F at 1.84 to 2.05 Å [VF₆ octahedron, uneven bonds, angles 76 to 99°]", "F1, F4, F6 and F8": "1 V at 1.83 to 1.89 Å and 2 Ba at 2.68 to 2.99 Å", "F2": "1 V at 1.76 Å and 1 Ba at 2.78 Å", "F3": "3 Ba (2 at 2.52 and 1 at 2.57 Å)", "F5": "2 V at 1.91 and 2.05 Å (105° apart)", "F7": "1 V at 1.77 Å and 2 Ba at 3.33 and 3.59 Å", "F9": "3 Ba (1 at 2.58, 1 at 2.62 and 1 at 2.66 Å)", "F10": "2 V at 1.91 and 2.03 Å (140° apart)", "F11": "2 V at 2.02 and 2.05 Å (101° apart) and 1 Ba at 2.99 Å"}, "shortest_distances_of_other_pairs_Å": {"V–V": 3.13, "Ba–V": 3.77}, "lowest_mixture_of_other_formulas": [{"formula": "BaVF6", "space_group": "R-3m", "share_of_atoms": 0.533, "formation_energy_eV_per_atom": -3.564, "structure_is_by_analogy": true}, {"formula": "BaVF5", "space_group": "P2_12_12_1", "share_of_atoms": 0.467, "formation_energy_eV_per_atom": -3.684, "structure_is_by_analogy": true}], "energy_above_that_mixture_meV_per_atom": 105}, "structure": {"cell": {"a": 9.236, "c": 10.83}, "sites": [["Ba", "3a", 0.1128, -0.0121, 0], ["Ba", "3a", 0.5147, 0.1721, 0.7573], ["V", "3a", 0.0476, 0.5574, 0.8618], ["V", "3a", 0.3425, 0.0932, 0.3734], ["F", "3a", -0.1461, 0.3625, 0.1603], ["F", "3a", 0.0853, 0.438, 0.7539], ["F", "3a", -0.0339, 0.1671, 0.4428], ["F", "3a", -0.0326, 0.646, -0.0241], ["F", "3a", 0.1177, 0.4661, 0.9909], ["F", "3a", 0.1658, 0.0003, 0.4822], ["F", "3a", 0.2495, 0.4864, 0.5224], ["F", "3a", 0.1896, 0.0424, 0.2418], ["F", "3a", 0.4333, 0.2215, 0.9782], ["F", "3a", 0.3782, 0.3268, 0.4], ["F", "3a", 0.653, 0.48, 0.5746]], "relaxed_in": "r²SCAN+U (U = 1 eV on V)", "before_relaxation": {"source": "a calculated one from the Materials Project", "space_group": "P3_2", "cell": {"a": 7.849, "c": 14.388}, "sites": [["Ba", "3a", 0.0285, 0.2075, 0], ["Ba", "3a", 0.5044, 0.2513, 0.8206], ["V", "3a", 0.108, 0.5137, 0.749], ["V", "3a", 0.3068, 0.3011, 0.5898], ["F", "3a", 0.0026, 0.3866, 0.1339], ["F", "3a", 0.0228, 0.4899, 0.6284], ["F", "3a", 0.0502, 0.1825, 0.5355], ["F", "3a", 0.1291, 0.7493, 0.0508], ["F", "3a", 0.1646, 0.5738, 0.887], ["F", "3a", 0.2226, 0.0593, 0.6544], ["F", "3a", 0.2494, 0.5661, 0.4033], ["F", "3a", 0.3492, 0.0797, 0.1287], ["F", "3a", 0.3738, 0.3127, 0.9685], ["F", "3a", 0.394, 0.3237, 0.4482], ["F", "3a", 0.5776, 0.3892, 0.6275]]}}, "notes_on_the_results": {"notes": ["The crystal's relaxation moved far from the starting structure.", "Through its 9 F, Ba1 shares faces with 2 Ba, edges with 2 Ba and 1 V, and corners with 1 Ba and 4 V. Through its 9 F, Ba2 shares faces with 2 Ba, edges with 2 Ba and 2 V, and corners with 1 Ba and 4 V. Through its 6 F, V1 shares edges with 1 Ba and 1 V, and corners with 4 Ba and 1 V (V–F–V 140°). Through its 6 F, V2 shares edges with 2 Ba and 1 V, and corners with 4 Ba and 1 V (V–F–V 140°).", "Started from a learned potential's guess instead, DFT ends with 24 of the 45 atoms over 0.15 Å from the places that are given, by up to 0.38 Å for F, in a cell that is strained by up to 5%. That is 274 meV higher for all 45 atoms together.", "No other structure of this formula was found to lie lower.", "The magnetic order is undecided, since the lowest states are too close to rank with confidence.", "Occupations of the d shells' natural orbitals, out of 1 for each spin, with U = 1 eV on V: V2, majority 0.98, 0.97, 0.24, 0.16, 0.13 and minority 0.20, 0.15, 0.11, 0.07 × 2; V1, majority 0.99, 0.31, 0.26, 0.23, 0.20 and minority 0.27, 0.24, 0.17, 0.16, 0.11.", "The electrons with a U may settle in several states, and this is the lowest that a search found in this cell.", "The band gap is direct, at Γ. Both edges of the gap belong to the majority spin."]}, "run_times": {"relaxation_and_ground_state": ["The learned potential PET-OMat, first guess at the structure, which DFT may not use (45 atoms): 20 s on 4 vCPUs (AMD EPYC).", "r²SCAN+U single point, 63 runs: from 13 s (45 atoms, 9 k-points, spin-polarised, light settings) to 15 min (90 atoms, 32 k-points, spin-polarised) on 16 vCPUs, summing to 2.1 h.", "r²SCAN+U search for the lowest filling of the orbitals, 4 runs (45 atoms, spin-polarised, light settings): from 99 s (3 k-points) to 7.5 min (4 k-points) on 4 vCPUs (Intel Xeon), summing to 20 min.", "r²SCAN+U relaxation, 7 runs (45 atoms, spin-polarised): from 65 s (18 k-points, 2 steps) to 6.8 min (18 k-points, 35 steps) on 16 vCPUs, summing to 26 min.", "r²SCAN+U single point (45 atoms, 9 k-points, spin-polarised, light settings): 4.6 min on 16 vCPUs (Intel Xeon).", "r²SCAN+U single point with band energies, 2 runs (45 atoms, 4×4×4 k-mesh, spin-polarised): 2.4 min (bands at 30 k-points) and 3.4 min (bands at 25 k-points) on 16 vCPUs (Intel Xeon).", "Together these used 45 vCPU-hours."]}}